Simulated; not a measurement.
{"formula": "MnCrV4O12", "space_group": "P1", "property": "band gap and magnetic moments under pressure", "method": {"name": "r²SCAN+U (U = 1.7 eV on Mn, 1 eV on Cr and 1 eV on V), from cells of slightly less and more volume with the shape and atoms relaxed, at 0 K", "program": "dft", "known_error": "In our tests of r²SCAN on nine mostly stiff crystals without moments, the gap's dE/d ln V was on average 1.0 eV from the measured one and its dE/dP 7 meV per GPa, though a soft crystal's error per GPa can be many times that, and those tests say nothing of a magnet's slopes."}, "notes": ["The remaining notes are on the crystal's structure and ground state.", "In our tests on oxides, the gap in r²SCAN with a U missed measured ones by 0.5 eV on average, and was about as often too wide as too narrow.", "r²SCAN+U can choose the wrong magnetic order, or give one to a crystal that really has none.", "With a U, an order of the d orbitals can distort a crystal far more than it really does."], "caution": "Some of these results are doubtful; see the notes after them.", "structure": {"cell": {"a": 5.746, "b": 6.678, "c": 6.763, "alpha": 83.78, "beta": 75.41, "gamma": 74.63}, "sites": [["Mn", "1a", 0, 0, 0], ["Cr", "1a", 0.496, 0.8293, 0.1708], ["V", "1a", 0.4803, 0.3041, 0.2961], ["V", "1a", 0.4895, 0.7136, 0.6928], ["V", "1a", 0.9824, 0.5261, 0.8861], ["V", "1a", 0.9934, 0.1184, 0.4721], ["O", "1a", 0.1262, 0.9465, 0.2836], ["O", "1a", 0.1848, 0.2931, 0.4412], ["O", "1a", 0.2741, 0.5454, 0.7493], ["O", "1a", 0.3955, 0.8718, 0.9062], ["O", "1a", 0.4633, 0.5416, 0.1888], ["O", "1a", 0.537, 0.823, 0.4516], ["O", "1a", 0.5754, 0.1137, 0.1258], ["O", "1a", 0.6876, 0.2509, 0.4582], ["O", "1a", 0.7888, 0.5445, 0.7243], ["O", "1a", 0.854, 0.7321, 0.05], ["O", "1a", 0.9905, 0.9956, 0.6956], ["O", "1a", 0.9994, 0.3006, 0.0223]], "relaxed_in": "r²SCAN+U (U = 1.7 eV on Mn, 1 eV on Cr and 1 eV on V)", "starting_structure": "a calculated one from the Alexandria database"}, "values": {"gap_slope_with_pressure_meV_per_GPa": -9.3, "gap_slope_with_log_volume_eV": 0.64, "least_direct_gap_slope_with_log_volume_eV": 0.85, "log_moment_slope_with_log_volume": 0.05, "hydrostatic_bulk_modulus_GPa": 68.2}, "ground_state": {"method": "r²SCAN+U", "program": "dft", "energy_above_hull_meV_per_atom": 46, "band_gap_eV": 0.26, "magnetic_order": "antiferromagnetic"}, "notes_on_the_results": {"notes": ["With 1% less and more volume (steps of 0.01 in ln V), and the shape and atoms relaxed, in the same magnetic order, the pressure changes by +0.70 and −0.67 GPa, which is a bulk modulus of 68.2 GPa. Each 1% of volume changes a by 0.32%, b by 0.29% and c by 0.33%, and the angles too.", "The r²SCAN+U gap changes by −6 meV when squeezed and by +7 meV when stretched, so dE/d ln V is 0.64 eV and dE/dP is −9.3 meV per GPa.", "The least direct gap changes by −8 meV when squeezed and by +9 meV when stretched, so its dE/d ln V is 0.85 eV and its dE/dP is −12.4 meV per GPa.", "The integral of the spin density's size, which is 0.52 μB per atom, changes by −0.05% when squeezed and by +0.05% when stretched, so d ln m/d ln V is 0.05.", "A slope of under 1 eV in the volume is within the method's error, so even its sign is unsure.", "The remaining notes are on the crystal's structure and ground state.", "The crystal's relaxation began in space group C2 with 18 atoms in the primitive cell, and didn't keep that symmetry.", "Against the structure on which the magnetic orders were first compared, the lowest one's relaxation strains the crystal by up to 1.3% and shifts atoms by up to 0.09 Å."]}, "run_times": {"this_property": ["r²SCAN+U relaxation in a fixed cell, 11 runs (36 atoms, 96 k-points, spin-polarised): from 2.0 min (2 steps) to 6.5 min (8 steps) on 16 vCPUs (AMD EPYC), summing to 49 min.", "r²SCAN+U single point with band energies, 3 runs (36 atoms, 96 k-points, bands at 133 k-points, spin-polarised): 2.7 to 3.6 min each on 16 vCPUs (AMD EPYC), summing to 9.4 min.", "Together these used 16 vCPU-hours."]}}